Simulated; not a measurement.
{"formula": "NbV2Sn", "space_group": "Ama2", "property": "Bader charges", "method": {"name": "r²SCAN, with Bader's analysis of the density", "program": "our DFT code", "known_error": "In our tests on over 100 crystals, our DFT code's and VASP's mean charges of an element differed by 0.01 e in the median, and by about 0.3 e at most, in perchlorates, where our DFT code's match a calculation with all the electrons."}, "notes": ["Sites are numbered by element in the order of the structure's list, and are given only where an element's atoms differ by 0.05 e or more.", "A Bader charge is not an oxidation state: in a salt it's usually smaller, and in an alloy it also counts how the atoms share the space.", "Our own script averages the atoms' charges, and gives any maximum of the density on a bond between two like atoms of a non-metal or metalloid to those atoms.", "Electrons between the atoms, as in an electride, count as an atom's unless the density has a maximum there.", "The values leave out spin–orbit coupling.", "The remaining notes are on the crystal's structure and ground state.", "r²SCAN can give a metal moments that are too large, or that the real one lacks, and can choose the wrong order."], "caution": "The crystal's structure or ground state is in some doubt; see the notes after the results.", "values": {"mean_charges_e": {"Nb": 0.2, "V": 0.46, "Sn": -1.12}, "charges_of_unlike_sites_e": {"V1": 0.42, "V2": 0.5}, "mean_basin_volumes_Å3": {"Nb": 17.5, "V": 13.3, "Sn": 22.8}}, "structure": {"cell": {"a": 5.103, "b": 7.195, "c": 7.282}, "sites": [["Nb", "4b", 0.25, 0.122, 0], ["V", "4a", 0, 0, 0.3615], ["V", "4b", 0.25, 0.3678, 0.2568], ["Sn", "4b", 0.25, 0.237, 0.6221]], "relaxed_in": "r²SCAN", "starting_structure": "a calculated one from the Open Quantum Materials Database"}, "ground_state": {"method": "r²SCAN", "program": "our DFT code", "energy_above_hull_meV_per_atom": 44, "magnetic_order": "ferrimagnetic"}, "notes_on_the_results": {"notes": ["The remaining notes are on the crystal's structure and ground state.", "In its magnetic order, a distortion strains the crystal by up to 0.3% and shifts atoms by up to 0.05 Å, which is averaged out in the structure that is given."]}, "run_times": {"this_property": ["Our DFT code, r²SCAN single point with Bader charges (8 atoms, 640 k-points, spin-polarised): 62 s on 16 vCPUs (AMD EPYC)."]}}